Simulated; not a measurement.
{"material": "amorphous Si₈₄Mg₁₆ oxynitride with 49% N", "nominal_atomic_percent": {"Mg": 6.46, "N": 29.23, "O": 30.42, "Si": 33.9}, "how_its_cells_were_made": "The learned potential PET-MAD-S 1.6 cooled 6 melts of about 100 atoms (starting temperature 3800 to 4400 K) at 84 to 97 K/ps, with its pressure corrected to DFT's, to 45% of their starting temperature, and then to 300 K in a few ps. VASP, in r²SCAN+rVV10 without spin, then relaxed each glass's atoms and volume at 0 K. Springs kept the hot anions from pairing. So fast a quench leaves more disorder than a real glass has, and the composition may really crystallise or unmix.", "cell": "Number 4 of 6. One cell's values scatter about the glass's.", "atoms_in_the_cell": {"Mg": 6, "N": 28, "O": 30, "Si": 33}, "structure": {"method": "A learned potential's quench, last relaxed in r²SCAN+rVV10 by our DFT code.", "cubic_cell_side_angstrom": 10.313, "positions_angstrom": {"Mg": [[3.58, 2.87, 7.69], [0.01, 4.95, 8.44], [1.05, 6.63, 1.64], [6.11, 1.81, 7.36], [6.47, 7.87, 1.74], [4.59, 4.12, 5.16]], "N": [[8.18, 1.91, 2.66], [7.13, 9.78, 2.06], [7.29, 3.41, 0.39], [0.77, 8.28, 4.45], [2.98, 7.39, 5.23], [10.12, 3.56, 9.88], [5.3, 1.96, 1.78], [1.82, 2.28, 8.44], [4.24, 4.59, 2.95], [10.18, 0.97, 6.77], [6.65, 3.81, 3.36], [6.45, 5.18, 8.59], [0.04, 3.77, 6.81], [3.28, 8.7, 9.86], [0.71, 9.55, 9.0], [4.52, 6.91, 7.44], [2.95, 10.24, 4.59], [7.13, 7.5, 7.24], [8.43, 7.22, 4.58], [9.54, 8.69, 6.73], [8.81, 10.09, 4.48], [5.76, 6.2, 4.99], [9.21, 4.48, 3.99], [8.46, 8.91, 9.34], [8.15, 5.2, 6.3], [4.82, 9.45, 1.28], [2.77, 3.18, 0.76], [9.81, 9.83, 1.64]], "O": [[4.61, 1.21, 6.34], [1.95, 2.22, 5.72], [1.88, 9.35, 6.8], [3.17, 4.81, 8.89], [0.76, 7.82, 0.19], [7.21, 6.11, 2.53], [5.98, 3.56, 6.44], [0.74, 1.48, 0.66], [5.06, 8.91, 5.68], [9.65, 6.66, 2.21], [2.79, 5.86, 0.93], [8.2, 2.27, 5.34], [1.95, 5.83, 3.33], [8.38, 1.19, 9.67], [3.2, 2.31, 3.49], [5.2, 2.76, 8.88], [5.96, 10.15, 9.1], [5.43, 0.4, 3.88], [5.0, 4.69, 0.41], [4.96, 6.8, 2.56], [0.82, 1.22, 3.4], [3.23, 4.74, 6.47], [5.82, 7.63, 9.76], [7.9, 3.11, 8.16], [7.59, 0.44, 7.21], [9.43, 6.57, 8.59], [1.92, 6.86, 8.19], [2.75, 7.78, 2.24], [2.31, 10.23, 1.76], [0.5, 5.94, 5.56]], "Si": [[8.6, 2.85, 9.7], [4.61, 7.34, 5.75], [5.99, 6.79, 8.32], [6.83, 2.78, 1.92], [9.7, 4.73, 5.66], [3.88, 2.96, 2.18], [7.62, 0.0, 8.87], [8.48, 0.16, 2.73], [2.15, 8.93, 5.25], [3.42, 6.16, 2.48], [2.16, 1.42, 4.33], [8.69, 7.8, 7.97], [6.0, 3.93, 9.69], [1.28, 2.64, 10.01], [7.15, 4.29, 7.29], [8.71, 6.05, 3.28], [3.18, 9.0, 1.28], [1.52, 6.71, 4.63], [3.17, 5.88, 7.63], [5.67, 0.29, 2.27], [3.41, 4.59, 0.14], [0.41, 9.79, 7.36], [4.56, 0.08, 5.19], [1.79, 8.2, 9.18], [7.33, 6.59, 5.74], [0.88, 2.37, 7.01], [0.84, 0.53, 1.91], [4.99, 9.08, 9.9], [5.84, 5.42, 3.24], [9.45, 8.54, 4.99], [8.71, 0.81, 5.9], [9.92, 9.12, 10.31], [8.14, 3.12, 3.92]]}}, "density": {"method": "The volume that VASP's r²SCAN+rVV10 gave after the learned potential's quench.", "known_error": "It was 4% from the measured density (root mean square) in 45 oxide glasses and dense films.", "g_per_cm3": 2.94}, "thermal_conductivity": {"method": "Calculated by the harmonic theory of Allen and Feldman, in r²SCAN+rVV10 without spin, by our plane-wave PAW DFT code. That relaxed the cell's atoms again at its volume, to 0.003 eV/Å, and found its force constants by perturbation theory, at 500 eV and Γ. They were interpolated to 4×4×4 wavevectors, with the long-ranged forces of the Born charges. A mode's diffusivity sums its couplings to the others by the heat flux, and we gave that sum's delta function a Gaussian's standard deviation of 1.7 meV, which is four spacings of the lower half of the modes. The modes have Bose–Einstein statistics, and the structure is frozen at every temperature. Anharmonicity, the long free paths of sound waves, any electrons' heat and a film's interfaces are left out.", "known_error": "It usually reads low, and it failed its check on films. For about 55 bulk oxide glasses at room temperature, it gave a median 0.8 of the measured value, and 0.65 to 1.1 for eight in ten. About a quarter of those were measured as diffusivities, which we multiplied by our own heat capacities. For 19 oxide and nitride films the median was 0.8 too, but that range was 0.5 to 1.6, and it predicted the changes between one laboratory's films no better than assuming none. In–Zn and In–Ga–Zn oxides read 0.45 to 0.75, and no oxide of Hf or Zr could be checked. Other temperatures are nearly unchecked, and the cold values can be much lower still, as Si₃N₄'s was at 100 K.", "at_300_k_w_per_m_k": 1.26, "along_x_y_and_z_at_300_k_w_per_m_k": [1.35, 1.27, 1.15], "by_temperature_w_per_m_k": {"100 K": 0.483, "150 K": 0.762, "200 K": 0.976, "250 K": 1.14, "300 K": 1.26, "400 K": 1.42, "500 K": 1.52, "600 K": 1.58}}, "dielectric_response": {"method": "Perturbation theory in r²SCAN+rVV10 by our DFT code, on a shifted 2×2×2 mesh, with the ions' part from the harmonic modes at Γ. One soft mode can dominate that part in a cell.", "known_error": "These weren't themselves checked against measurements. In 356 oxide cells both constants were a median 2% above those of a method in VASP, whose static constant erred by about 25% against measured oxides. That one was 1.6 to 1.8 times too high for five of nine films with much La or Zr, and only 0.4 to 0.6 of the four highest measured constants, those of Nb₂O₅, SrTa₂O₆, LaLuO₃ and a bismuth borate.", "electronic_dielectric_constant": 3.27, "static_dielectric_constant": 8.11, "mean_born_charges_e": {"Mg": 2.14, "N": -2.27, "O": -1.9, "Si": 3.27}}, "run_times": ["r²SCAN+rVV10 relaxation, perturbation theory with a field and Allen–Feldman sums in our DFT code (97 atoms): 331 s on 16 vCPUs (AMD EPYC)."]}